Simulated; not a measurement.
{"property": "capture of carriers at a defect's level", "host": "hafnon, HfSiO₄", "formula": "HfSiO4", "space_group": "I4_1/amd", "defect": "a vacancy of Si", "symbol": "v_Si", "level": "(-3/-4)", "method": "Every value is calculated by DFT, and not measured, in our plane-wave PAW DFT code. Each is under its method's name: the screened hybrid HSE06; DD-r²SCAN, which is r²SCAN with a share of 1/ε∞ = 0.269 of unscreened exact exchange; the middle-range hybrid HISS; or plain r²SCAN, whose gap is too narrow. The cell has 180 sites, on r²SCAN's lattice, with one mean-value k-point and smooth cutoffs centred on 510 eV (HSE06 and HISS) and 540 eV (DD-r²SCAN and r²SCAN). Each charge's start came from a search of many sites, shapes and spins in r²SCAN and HSE06, on an earlier build. HSE06 relaxed those starts. To find two states that a downhill path joins, one charge's structure is then given the other charge and relaxed. Each method relaxed both states at those spins, and followed each along the line through the minima, with closed shells kept unpolarised. Lower electronic states were searched for at both minima's structures, and not at the other points. The points take a looser SCF tolerance than the default, which moved a test's energy by under 0.2 meV. Where the carrier leaves its orbital on the defect, the difference of the two curves is extended as a straight line. Levels have Kumagai and Oba's correction (Phys. Rev. B 89, 195205), and count from that method's own band edges. The ions beyond the cell are added, as a second vibration that a point charge displaces, to the relaxation energies, Huang–Rhys factors, light, barriers and cross-sections. Cross-sections follow Alkauskas, Yan and Van de Walle (Phys. Rev. B 90, 075202), on each method's anharmonic curves. All take HSE06's electron–phonon coupling with the bands within 26 meV of the edge, uncorrected for the cell's charge, and a point charge's Sommerfeld factor at HSE06's harmonic mean mass. That analysis is by our own code. There is no spin–orbit coupling, dispersion term, vibrational entropy or narrowing of the gap by vibrations.", "lab_check": {"result": "This kind missed most of the marks that were set before it was compared with measurements. Only its levels passed. The figures are HSE06's, mostly for Si, Ge and GaN, and no gate oxide or silicon nitride was checked.", "levels": "Passed in HSE06 and DD-r²SCAN, and missed in the other two. 55 of 57 were found, and missed by 0.13 eV on average (10% of the gap), and by up to 0.67. DD-r²SCAN's missed by 0.13, HISS's by 0.18 and r²SCAN's by 0.28. Differences within a host missed by 0.14 eV, which is 90% of their mean size, though those over 0.2 eV had the right sign in 93% of pairs. The only three in oxides (Ga₂O₃ and ZnO) were all about 0.4 eV too shallow (34 to 71% of their depth). HSE06's gaps of GaN and AlN are 8% too narrow, and the other hybrids' 5 to 16% too wide. Oxides' gaps may be further off.", "relaxation_energies": "Missed. 20 were too large by 0.17 eV on average (53% of the measured mean), as an offset and not a factor, and the other hybrids' were larger still. In GaN about 0.07 eV of that comes from how the measured ones are defined. Changes within a host were good to 28%, and those over 0.1 eV had the right sign in 96% of pairs. Ten phonon energies were 37% too low, largely as they leave out the ions beyond the cell.", "light": "Missed. All 16 energies were too low, by 0.45 eV on average (17%; DD-r²SCAN's missed by 12% and HISS's by 11%) and by up to 1.3 in ZnO, though changes over 0.2 eV within a host all had the right sign. Ten widths in GaN were within 11% on average, but their order was unreliable.", "cross_sections": "Missed badly. 30 of 44 got a value. The 16 that release under three times their relaxation energy were off by a median factor of 10, and by up to 10⁵. The other 14 were off by a median factor of about 6,000, and by up to 10¹⁰ or more, nearly all too low, as were all 7 at attractive centres.", "barriers": "Missed. The cross-sections' own had a value for only 11, which missed by 0.02 eV on average, or as much as their size. Of the 16 classical barriers on the curves, 8 were under 0.1 eV, and the rest were 0.12 to 2.3 eV. So a high barrier or a small cross-section here doesn't show that the real capture is slow."}, "known_error": "A random sample, of 69 levels of 25 defects, was repeated in HSE06 in a cell about twice as large, at one k-point. In gaps over 2 eV the levels moved by 0.3% of the gap on average, the relaxation energies by 1.5% of their mean and the barriers by 5% of theirs. In narrower gaps those were 1.3%, 7% and 27%, the last mostly in a few cases. Cross-sections typically moved under twofold, but at worst by over 10⁵ (in Ge). By the later, fuller set of those repeats, about one in nine distances between the minima, and one in seven Huang–Rhys factors, moved by 10% or more. Searching 26 crossings in all coordinates changed their barriers by about 20% of their mean, and lowered 5 by over 0.1 eV. In a small cell, VASP's HSE06 repeated 172 sums of the two relaxation energies to 0.3% of their mean in the wider gaps, and to 0.5% in the narrower. In one more it ended in another electronic state, and was 55% higher. A barrier that rests on an extended curve is rough. Searching 61 defects again, with three times the random moves, found a lower state at 7 of their 183 stable charges (4%).", "definitions": "Q is the mass-weighted distance along the straight line from the higher charge's minimum (x = 0) to the lower's (x = 1). A charge's relaxation energy is its energy at the other's structure above its own minimum. Its phonon energy is from the cell's curvature along Q about that minimum, and its Huang–Rhys factor counts the phonons in its relaxation. A barrier on the curves is the least classical energy at which the two states meet, with the carrier at its band's edge. Tunnelling or a crossing off the line can make a real activation energy far lower, and a repulsive centre's field adds to it. Marcus's is (released − λ)²/4λ, for the mean relaxation energy λ, where the two are within twofold. A capture is inverted if it releases more than the final charge's relaxation energy. Light's energies are vertical ones, between the level and that band's edge. They're given where they lie in the gap and both charges keep the carrier on the defect, and don't show that it glows. A width is at half height, for a Gaussian. It takes one vibration along the line for all those in the cell, and so is narrower than they would give wherever soft and stiff ones both take part. A cross-section is for direct capture by many phonons alone, into one final structure, and is the coefficient over √(3kT/m), with the density-of-states mass. It leaves out capture through excited or hydrogen-like states, other vibrations, Auger capture and light, so a real one can be far larger. The carrier is taken to be in its band, though many oxides trap holes by themselves. A host's atom between the sites, with an empty site beside it, has sometimes just swung aside by about 1 Å, with its bonds whole. A small v is a vacancy.", "notes_with_values_in_HSE06_unless_they_name_another_method": ["Some of these results are doubtful; see the notes after them."], "band_gap_eV": {"HSE06": 7.24, "DD-r²SCAN": 8.59, "HISS": 8.21, "r²SCAN": 5.99}, "level_above_valence_band_eV": {"HSE06": 2.48, "DD-r²SCAN": 3.25, "HISS": 3.07, "r²SCAN": 1.85}, "distance_between_the_minima_u½Å": {"HSE06": 3.43, "DD-r²SCAN": 3.39, "HISS": 3.42, "r²SCAN": 2.15}, "longest_move_of_an_atom_Å": {"HSE06": 0.18, "DD-r²SCAN": 0.18, "HISS": 0.18, "r²SCAN": 0.08}, "part_of_each_relaxation_energy_from_ions_beyond_the_cell_eV": 0.31, "states": [{"charge": -3, "net_spin_μB": 1, "structure_in_HSE06": "One Si lies between the sites, with 6 O at 1.74 to 1.82 Å. A 4-fold site of Si is empty, 1.80 Å from the Si. A 4-fold site of Si is empty, 1.81 Å from the Si. The two empty sites are 3.61 Å apart.", "relaxation_energy_eV": {"HSE06": 0.96, "DD-r²SCAN": 1.21, "HISS": 1.35, "r²SCAN": 0.68}, "phonon_energy_meV": {"HSE06": 25, "DD-r²SCAN": 28, "HISS": 29, "r²SCAN": 27}, "Huang_Rhys_factor": {"HSE06": 30.0, "DD-r²SCAN": 35.0, "HISS": 39.0, "r²SCAN": 17.0}}, {"charge": -4, "net_spin_μB": 0, "structure_in_HSE06": "One Si lies between the sites, with 6 O at 1.79 to 1.80 Å. A 4-fold site of Si is empty, 1.81 Å from the Si. A 4-fold site of Si is empty, 1.81 Å from the Si. The two empty sites are 3.61 Å apart.", "relaxation_energy_eV": {"HSE06": 1.49, "DD-r²SCAN": 1.54, "HISS": 1.59, "r²SCAN": 0.73}, "phonon_energy_meV": {"HSE06": 30, "DD-r²SCAN": 32, "HISS": 32, "r²SCAN": 28}, "Huang_Rhys_factor": {"HSE06": 42.0, "DD-r²SCAN": 42.0, "HISS": 43.0, "r²SCAN": 18.0}}], "electron_capture": {"reaction": "v_Si(-3) + e⁻ → v_Si(-4)", "centre": "repulsive", "energy_released_eV": {"HSE06": 4.76, "DD-r²SCAN": 5.33, "HISS": 5.14, "r²SCAN": 4.14}, "barrier_on_the_curves_eV": {"DD-r²SCAN": "over 2.5", "r²SCAN": "over 2.5"}, "Marcus's_barrier_eV": {"HSE06": "over 2.5", "DD-r²SCAN": "over 2.5", "HISS": 2.29, "r²SCAN": "over 2.5"}, "emitted_light_eV": {"HSE06": 3.27, "DD-r²SCAN": 3.79, "HISS": 3.55, "r²SCAN": 3.41}, "its_width_at_0_K_eV": {"HSE06": 0.61, "DD-r²SCAN": 0.6, "HISS": 0.61, "r²SCAN": 0.47}, "absorbed_light_that_frees_the_carrier_eV": {"HSE06": 5.72, "DD-r²SCAN": 6.54, "HISS": 6.49, "r²SCAN": 4.82}, "doubts_on_the_cross_section": "In HSE06 the capture releases over three times its relaxation energy, where one vibration gives far too little, and other routes usually take over. A point charge overstates the repulsion of so heavy or weakly screened a carrier.", "direct_multiphonon_cross_section_at_300_K_cm²": {"HSE06": "under 1e-24", "DD-r²SCAN": "under 1e-24", "HISS": "under 1e-24", "r²SCAN": "under 1e-24"}, "in_HSE06": {"coupling_eV_per_u½Å": 0.0036, "coupling_taken_at": "v_Si(-4)", "Sommerfeld_factor_at_300_K": 1e-10}}, "hole_capture": {"reaction": "v_Si(-4) + h⁺ → v_Si(-3)", "centre": "attractive", "energy_released_eV": {"HSE06": 2.48, "DD-r²SCAN": 3.25, "HISS": 3.07, "r²SCAN": 1.85}, "barrier_rests_on_an_extended_curve_in": "HSE06, DD-r²SCAN, HISS and r²SCAN", "barrier_on_the_curves_eV": {"HSE06": "0.7 to 1.2, by where the extension begins"}, "Marcus's_barrier_eV": {"HSE06": 0.32, "DD-r²SCAN": 0.64, "HISS": 0.43, "r²SCAN": 0.47}, "emitted_light_eV": {"HSE06": 1.53, "DD-r²SCAN": 2.05, "HISS": 1.72, "r²SCAN": 1.18}, "its_width_at_0_K_eV": {"HSE06": 0.44, "r²SCAN": 0.45}, "absorbed_light_that_frees_the_carrier_eV": {"HSE06": 3.97, "DD-r²SCAN": 4.8, "HISS": 4.66, "r²SCAN": 2.58}, "doubts_on_the_cross_section": "An attractive centre often captures much faster through its hydrogen-like states.", "direct_multiphonon_cross_section_at_300_K_cm²": {"DD-r²SCAN": 6.3e-22, "HISS": 1.6e-19, "r²SCAN": 4e-19}, "its_range_among_the_hybrids_in_decades": 2.4, "in_HSE06": {"coupling_eV_per_u½Å": 0.0022, "coupling_taken_at": "v_Si(-3)", "Sommerfeld_factor_at_300_K": 84.0}}, "agreement_between_methods": {"the_level_lies": {"in the gap's lower half": "HSE06, DD-r²SCAN, HISS and r²SCAN"}, "the_lower_barrier_on_the_curves_is": {"the hole's": "DD-r²SCAN, HISS and r²SCAN"}, "the_electron's_capture_is": {"inverted": "HSE06, DD-r²SCAN, HISS and r²SCAN"}, "the_hole's_capture_is": {"inverted": "HSE06, DD-r²SCAN, HISS and r²SCAN"}, "range_of_λ_among_the_hybrids_as_percent_of_its_mean": 18}, "atoms_in_HSE06": {"orbital_that_takes_the_carrier": "By Löwdin's projections at x = 0.5 and one k-point, which can make like atoms differ, it has 40% on O6 (mostly p) and 33% on O1 (mostly p), and 1% on the half of the atoms that is furthest from the defect.", "bonds_and_near_distances_that_change_most_Å_from_-3_to_-4": ["O1–Hf3 2.348 → 2.095", "O1–O6 2.20 → 2.43", "Hf3–O9 2.424 → 2.614", "Hf3–O10 2.453 → 2.629", "Hf4–O6 2.178 → 2.022", "Hf4–O12 2.246 → 2.339", "Hf4–O11 2.127 → 2.218", "O1–O5 2.571 → 2.651", "O5–O8 3.169 → 3.111", "O1–O4 2.682 → 2.649"], "shortest_distances_between_a_vacancy's_neighbours_Å": ["O–O 2.39 → 2.41 (2.43 in the perfect crystal)", "O–O 2.41 → 2.41 (2.43 in the perfect crystal)", "O–O 2.57 → 2.58 (2.43 in the perfect crystal)", "O–O 2.60 → 2.58 (2.43 in the perfect crystal)", "O–O 2.57 → 2.65 (2.75 in the perfect crystal)", "O–O 2.66 → 2.65 (2.75 in the perfect crystal)"], "columns": "atom | place at x = 0, in Å from the defect's middle | move to x = 1, in Å | moments at x = 0 and 1, in μB | Bader charges likewise", "nearest_atoms": ["Si1 | -0.05 -0.02 -0.04 | 0.07 0.03 0.06 | 0.01 0.00 | 3.32 3.31", "O1 | 0.17 -0.32 1.70 | -0.15 -0.05 0.08 | 0.40 0.00 | -1.20 -1.45", "O2 | -0.01 0.38 -1.74 | 0.03 0.01 0.01 | 0.01 0.00 | -1.46 -1.45", "O3 | 0.06 2.95 -1.86 | -0.04 0.01 0.00 | 0.01 0.00 | -1.26 -1.25", "O4 | -1.20 -1.27 -0.39 | 0.02 0.02 -0.02 | 0.01 0.00 | -1.46 -1.44", "O5 | 1.21 -1.27 -0.45 | 0.02 0.01 0.04 | 0.01 0.00 | -1.43 -1.44", "O6 | 1.20 1.20 0.48 | 0.03 0.07 -0.02 | 0.50 0.00 | -1.12 -1.44", "O7 | -1.19 1.26 0.47 | 0.01 0.02 -0.01 | 0.01 0.00 | -1.45 -1.44", "O8 | 0.01 -2.90 1.99 | 0.02 -0.05 -0.08 | 0.02 0.00 | -1.24 -1.25", "Hf1 | 0.02 1.71 -3.39 | 0.00 0.00 0.03 | 0.00 0.00 | 2.83 2.82", "Hf2 | 0.03 -1.62 -2.25 | 0.00 0.02 0.03 | 0.00 0.00 | 2.79 2.79", "Hf3 | 0.04 -1.73 3.57 | -0.02 0.05 -0.17 | 0.01 0.00 | 2.83 2.82", "Hf4 | 3.31 1.63 0.79 | -0.12 -0.01 -0.01 | 0.01 0.00 | 2.83 2.82", "O9 | 1.25 -1.64 5.67 | 0.02 0.01 0.03 | 0.00 0.00 | -1.55 -1.55", "O10 | -1.22 -1.64 5.67 | -0.02 0.01 0.04 | 0.00 0.00 | -1.55 -1.55", "O11 | 5.39 1.66 0.36 | -0.02 -0.01 0.01 | 0.00 0.00 | -1.54 -1.55", "O12 | 4.53 1.66 2.67 | 0.00 0.00 0.02 | 0.00 0.00 | -1.54 -1.55"]}, "curves_in_HSE06": {"columns": "x | Q in u½Å | the cell's energy in eV above its own minimum, of v_Si(-3) | of v_Si(-4). Brackets mark a point that the curve leaves out, as one charge's electrons are changing their state there or before it, and a dash one that wasn't obtained.", "points": ["-1.61 | -5.53 | 2.621 | 7.773", "-1.21 | -4.15 | 1.417 | 5.585", "-0.81 | -2.78 | 0.614 | 3.774", "0.00 | 0.00 | 0.000 | 1.185", "0.25 | 0.86 | 0.052 | 0.677", "0.50 | 1.72 | 0.199 | 0.307", "0.75 | 2.57 | 0.412 | 0.078", "1.00 | 3.43 | 0.651 | 0.000", "1.34 | 4.59 | (1.013) | 0.152", "1.66 | 5.71 | – | 0.618", "1.98 | 6.80 | – | 1.423", "2.30 | 7.88 | – | 2.628"]}, "host_crystal": {"primitive_cell_Å": ["3.2906 3.2906 2.9854", "-3.2906 -3.2906 2.9854", "3.2906 -3.2906 -2.9854"], "supercell_matrix": [[3, 1, 1], [-1, 0, 2], [-2, -3, -2]], "nearest_image_Å": 13.7, "means_over_directions_in_r²SCAN": {"optical_permittivity": 3.72, "static_permittivity": 11.6, "mean_longitudinal_optical_phonon_meV": 95}, "masses_of_one_band_and_valley_in_HSE06": {"electron": {"density_of_states": 6.1, "harmonic_mean": 2.6}, "hole": {"density_of_states": 3.6, "harmonic_mean": 2.3}}}, "notes_on_the_results": {"notes_with_values_in_HSE06_unless_they_name_another_method": ["This v_Si(-3) lies 0.40 eV above the lowest that was found at that charge, and so is metastable. The level between the two charges' lowest states is at 2.89 eV from the valence band's edge.", "v_Si(-3) is never the lowest charge (a negative U), by at least 0.16 eV: -1 and -4 are equal at 3.05 eV from the valence band's edge.", "In HSE06, DD-r²SCAN, HISS and r²SCAN the charge correction of v_Si(-4) is large or fits poorly, so the level is less sure.", "In DD-r²SCAN, HISS and r²SCAN the charge correction of v_Si(-3) is large or fits poorly, so the level is less sure.", "In DD-r²SCAN and HISS the carrier changes its orbital on the defect between the minima. The curves keep to one orbital, so barriers beyond that change are less sure."]}, "run_times": ["HSE06 relaxation and search for lower electronic states in our DFT code, 4 runs (179 atoms): 33 to 72 s each on one H200.", "HSE06 in our DFT code: both charges' relaxations, the points of both curves, and the searches for lower electronic states (179 atoms): 231 s on one H200.", "HSE06 relaxation of the perfect supercell, and band edges in the primitive cell, in our DFT code (180 atoms): 23 s on one H200.", "HSE06 electron–phonon couplings with the band edges in our DFT code (179 atoms): 240 s on one H200.", "DD-r²SCAN in our DFT code: both charges' relaxations, the points of both curves, and the searches for lower electronic states (179 atoms): 339 s on one H200.", "DD-r²SCAN relaxation of the perfect supercell, and band edges in the primitive cell, in our DFT code (180 atoms): 21 s on one H200.", "HISS in our DFT code: both charges' relaxations, the points of both curves, and the searches for lower electronic states (179 atoms): 321 s on one H200.", "HISS relaxation of the perfect supercell, and band edges in the primitive cell, in our DFT code (180 atoms): 57 s on one H200.", "r²SCAN in our DFT code: both charges' relaxations, the points of both curves, and the searches for lower electronic states (179 atoms): 1,065 s on 32 vCPUs (AMD EPYC).", "r²SCAN relaxation of the perfect supercell, and band edges in the primitive cell, in our DFT code (180 atoms): 29 s on 32 vCPUs (AMD EPYC)."]}